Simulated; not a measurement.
{"material": "amorphous SiO₂/largely crystalline HfO₂ with an oxide layer of 75% In and 25% Ca", "family": "dipole layers between amorphous silica and largely crystalline hafnia", "design": {"dopant": "Ca", "codopant": "In", "share": 75}, "added_cations_1e14_per_cm2": {"Ca": 1.81, "In": 5.44}, "method": "Learned potentials made this structure. NEP89 quenched the two films, and PET-MAD relaxed them, and then, with every mass set to 25 u, melted the middle of the stack at 5000 K, held it at 3200 K for 4.5 ps, cooled it to 1400 K in 9 ps and then to 100 K, and relaxed it. r²SCAN at 500 eV (PAW, Γ point, dipole correction) then relaxed it for up to 12 steps, towards 0.12 eV/Å. Atoms tagged 0 stayed where the potentials put them, and those tagged 2 moved as one body. The undoped stacks' and crystalline oxides' values were calculated beforehand in the DFT code, with the same PAW files. A threshold shift is the vacuum step of a blank, which is the same stack with a layer of HfO₂, less this stack's.", "check_against_measurements": "This method missed its check: for six elements, differences between mean shifts were 0.32 V off, where 0.25 was allowed and predicting no change gives 0.44. That supports a large change's direction, and not its size. The other quantities are unchecked. No measured shift was compared for Ca. No measured shift was compared for In.", "limits": "There is no silicon channel, gate metal or fixed charge, and the layer was put at the interface by hand. The potentials have no explicit long-range electrostatics. PET-MAD's energies favour large dipoles more than r²SCAN's do, so it probably exaggerates differences between layers. The slab's free faces can set its gap. The melt's height is fixed by an assumed volume for each oxide, which the added thickness mostly repeats.", "note": "This is one small glass. Its step scatters from glass to glass by 0.6 to 1.2 V, depending on the layer, so only the mean of many is a prediction. A state's shares are as the DFT code divides it among the atoms, and another division would give other shares.", "zero_of_the_shifts": "The blank only adds HfO₂ to HfO₂, which should shift nothing, yet its vacuum step lies 0.26 ± 0.05 V from that of the stack with no layer, for an unknown cause. So the zero of these shifts is unsure by about that much, and those from the blank were mostly more negative than the measured ones.", "threshold_shift_of_all_cells_V": {"mean": -0.485, "standard_error": 0.079, "cells": 127, "mean_from_the_stack_with_no_layer": -0.219}, "r2SCAN": {"vacuum_step_hafnia_less_silica_eV": -0.924, "slab_gap_eV": 3.097, "highest_filled_state_shares": {"O": 0.95, "Si": 0.0, "Hf": 0.05, "In": 0.0, "Ca": 0.0}, "lowest_empty_state_shares": {"O": 0.57, "Si": 0.02, "Hf": 0.1, "In": 0.3, "Ca": 0.01}, "threshold_shift_V": -0.353, "largest_force_left_eV_per_angstrom": 0.064, "dopants": {"Ca": {"effective_coordination_number": 4.56, "oxygen_bond_angstrom": 2.338, "share_of_its_oxygens_on_Si": 0.55, "share_of_its_oxygens_on_Hf": 0.55}, "In": {"effective_coordination_number": 4.81, "oxygen_bond_angstrom": 2.13, "share_of_its_oxygens_on_Si": 0.48, "share_of_its_oxygens_on_Hf": 0.6}}, "Si_O_Si_bridges": 41, "oxygens_on_one_Si": 14, "O_O_bonds": 0}, "structure_from_the_learned_potentials": {"cell_angstrom": [10.5, 10.5, 29.0], "elements": "O O O O O O Si O Si Si Si O O O O O Si Si Si O O O O O O Si Si Si O O O Si O O O O Si O O O O Si O O O O Si Si O O Si Si O O Si O O O O O Si Si Si Si O O O Si O O O Si O O Hf O O Hf Hf Hf O O O Hf O O O O Hf O O O Hf O O Hf O O O O Hf O Hf O O Hf O O O O O O Hf Hf Hf O Hf Hf O O O Hf Hf O Hf O O O Hf O Hf O O O O O O O O Hf Hf O O Hf O In O O Ca O In O In O In Ca O O In O O In O", "tags": "0100011001001011101011011001110111101000011011110111000011000001101010102222111211211221221221212221112212222111221111111222111212112121212222111111111111111111111", "positions_angstrom": [[2.609, 7.785, 8.351], [5.374, 4.741, 12.763], [5.663, 5.964, 8.568], [4.306, 8.141, 6.403], [8.296, 1.01, 6.239], [7.29, 6.87, 12.644], [0.43, 7.715, 11.824], [8.242, 5.737, 7.563], [5.286, 4.387, 8.502], [8.737, 3.188, 11.368], [10.488, 8.053, 6.517], [6.395, 3.799, 7.492], [1.862, 5.364, 18.257], [2.153, 3.563, 5.783], [5.276, 3.905, 10.071], [1.512, 10.038, 8.962], [1.743, 5.02, 11.84], [8.825, 5.439, 6.076], [1.323, 8.44, 9.014], [3.838, 4.085, 7.84], [4.471, 0.931, 10.24], [1.312, 8.055, 10.554], [0.274, 1.742, 6.073], [8.269, 4.726, 11.612], [8.082, 0.062, 13.019], [6.728, 1.001, 6.57], [0.624, 3.317, 6.317], [7.122, 0.65, 11.875], [7.586, 6.761, 9.924], [10.158, 0.168, 10.828], [6.477, 1.127, 8.197], [5.681, 0.267, 9.342], [1.254, 6.457, 12.514], [6.767, 10.325, 10.501], [9.594, 5.452, 14.814], [6.797, 8.0, 7.587], [0.444, 3.434, 9.459], [1.538, 8.068, 5.999], [9.853, 0.628, 8.267], [2.889, 5.972, 6.328], [6.051, 10.086, 6.146], [2.633, 0.21, 14.168], [1.213, 2.024, 9.714], [4.785, 4.361, 5.423], [5.634, 0.822, 12.647], [1.661, 3.998, 13.051], [4.21, 1.104, 11.818], [0.412, 0.606, 9.502], [9.567, 6.902, 5.779], [9.386, 3.169, 9.877], [8.984, 6.058, 16.176], [8.145, 6.334, 11.37], [9.976, 4.324, 5.747], [4.895, 9.647, 8.467], [7.15, 6.618, 8.38], [6.222, 2.207, 5.586], [3.018, 0.274, 12.519], [0.935, 4.62, 10.465], [7.487, 4.775, 5.314], [0.604, 3.731, 7.871], [3.409, 4.463, 6.306], [5.507, 8.925, 7.149], [6.265, 3.812, 5.872], [4.533, 4.194, 11.485], [0.26, 8.83, 12.964], [0.049, 7.833, 8.168], [1.122, 0.851, 14.345], [2.859, 7.511, 6.767], [9.55, 7.072, 11.382], [9.984, 9.557, 6.168], [9.981, 7.261, 16.569], [9.77, 0.587, 6.66], [8.917, 3.56, 21.672], [1.924, 8.811, 21.679], [7.168, 10.225, 22.158], [3.668, 1.165, 23.686], [1.282, 2.02, 18.931], [2.942, 4.797, 16.588], [2.036, 3.773, 19.529], [5.419, 2.312, 23.26], [4.925, 9.516, 17.031], [9.719, 2.647, 12.55], [3.673, 8.856, 23.638], [0.534, 1.849, 16.832], [6.181, 3.95, 17.708], [1.921, 6.089, 21.87], [7.17, 6.416, 23.682], [0.151, 4.472, 20.053], [7.169, 4.975, 22.156], [1.92, 3.561, 21.675], [7.524, 2.408, 19.69], [5.423, 3.558, 21.674], [3.669, 10.224, 22.161], [7.048, 5.048, 19.851], [8.919, 8.809, 21.676], [3.788, 8.032, 16.099], [0.171, 6.415, 23.684], [5.418, 0.838, 21.872], [7.17, 1.166, 23.682], [7.562, 10.442, 17.649], [4.202, 1.806, 16.758], [3.271, 5.156, 11.287], [8.919, 2.312, 23.257], [3.671, 3.607, 23.632], [6.44, 7.792, 18.821], [1.922, 7.56, 23.262], [1.92, 0.839, 21.871], [0.169, 1.167, 23.684], [3.672, 6.414, 23.682], [4.16, 3.575, 15.571], [8.588, 4.997, 17.398], [3.876, 4.445, 20.112], [0.17, 10.226, 22.16], [3.67, 4.975, 22.156], [8.812, 0.709, 18.939], [9.53, 6.727, 19.281], [5.56, 3.234, 19.487], [6.331, 6.041, 14.106], [9.489, 2.296, 15.471], [2.461, 6.54, 15.718], [5.15, 7.52, 14.739], [5.42, 7.561, 23.258], [1.92, 2.312, 23.26], [0.169, 8.857, 23.635], [6.445, 6.008, 17.838], [3.644, 10.134, 19.798], [2.44, 0.831, 17.083], [8.92, 0.836, 21.87], [1.749, 10.368, 18.868], [5.418, 8.809, 21.673], [5.514, 9.885, 18.931], [7.317, 10.063, 20.059], [5.42, 6.087, 21.867], [2.687, 9.193, 14.794], [7.167, 8.858, 23.632], [3.506, 3.282, 18.004], [7.17, 3.609, 23.634], [6.191, 1.662, 15.757], [0.167, 3.608, 23.631], [0.17, 4.976, 22.157], [8.92, 7.561, 23.261], [8.921, 6.088, 21.87], [10.481, 10.201, 19.991], [8.813, 4.037, 19.419], [1.348, 3.624, 16.075], [5.385, 2.804, 14.082], [6.901, 4.179, 14.759], [2.074, 8.594, 17.899], [6.81, 10.006, 15.625], [4.626, 6.269, 17.171], [8.231, 8.094, 19.847], [10.354, 0.144, 17.579], [7.723, 3.03, 16.352], [7.446, 2.191, 11.424], [0.743, 7.099, 18.277], [0.799, 7.526, 14.709], [4.088, 2.718, 12.13], [3.83, 1.107, 14.799], [10.171, 0.432, 12.837], [9.343, 2.556, 18.04], [7.404, 6.618, 15.98], [0.063, 3.655, 14.259], [5.235, 1.404, 18.571]]}, "structure_after_r2SCAN": {"cell_angstrom": [10.5, 10.5, 29.0], "elements": "O O O O O O Si O Si Si Si O O O O O Si Si Si O O O O O O Si Si Si O O O Si O O O O Si O O O O Si O O O O Si Si O O Si Si O O Si O O O O O Si Si Si Si O O O Si O O O Si O O Hf O O Hf Hf Hf O O O Hf O O O O Hf O O O Hf O O Hf O O O O Hf O Hf O O Hf O O O O O O Hf Hf Hf O Hf Hf O O O Hf Hf O Hf O O O Hf O Hf O O O O O O O O Hf Hf O O Hf O In O O Ca O In O In O In Ca O O In O O In O", "tags": "0100011001001011101011011001110111101000011011110111000011000001101010102222111211211221221221212221112212222111221111111222111212112121212222111111111111111111111", "positions_angstrom": [[2.609, 7.785, 8.351], [5.482, 4.633, 12.653], [5.663, 5.964, 8.568], [4.306, 8.141, 6.403], [8.296, 1.01, 6.239], [7.479, 6.841, 12.607], [0.462, 7.652, 11.776], [8.242, 5.737, 7.563], [5.286, 4.387, 8.502], [8.756, 3.137, 11.272], [10.488, 8.053, 6.517], [6.395, 3.799, 7.492], [2.173, 4.956, 17.963], [2.153, 3.563, 5.783], [5.327, 3.83, 10.029], [1.508, 10.049, 8.924], [1.821, 4.988, 11.761], [8.825, 5.439, 6.076], [1.327, 8.455, 9.005], [3.838, 4.085, 7.84], [4.495, 0.946, 10.153], [1.352, 8.126, 10.558], [0.274, 1.742, 6.073], [8.256, 4.661, 11.53], [8.07, -0.066, 12.934], [6.728, 1.001, 6.57], [0.624, 3.317, 6.317], [7.165, 0.557, 11.77], [7.585, 6.774, 9.915], [10.169, 0.145, 10.847], [6.477, 1.127, 8.197], [5.696, 0.253, 9.306], [1.352, 6.424, 12.434], [6.797, 10.244, 10.411], [9.729, 5.279, 14.572], [6.797, 8.0, 7.587], [0.451, 3.413, 9.44], [1.538, 8.068, 5.999], [9.853, 0.628, 8.267], [2.889, 5.972, 6.328], [6.051, 10.086, 6.146], [2.811, -0.156, 13.986], [1.207, 2.007, 9.719], [4.785, 4.361, 5.423], [5.667, 0.758, 12.502], [1.784, 3.936, 12.944], [4.208, 1.045, 11.722], [0.405, 0.592, 9.509], [9.567, 6.902, 5.779], [9.372, 3.156, 9.775], [9.15, 5.762, 15.991], [8.235, 6.275, 11.292], [9.976, 4.324, 5.747], [4.895, 9.647, 8.467], [7.15, 6.618, 8.38], [6.222, 2.207, 5.586], [3.06, 0.097, 12.336], [0.958, 4.605, 10.421], [7.487, 4.775, 5.314], [0.604, 3.731, 7.871], [3.409, 4.463, 6.306], [5.507, 8.925, 7.149], [6.265, 3.812, 5.872], [4.564, 4.111, 11.43], [0.166, 8.709, 12.948], [0.049, 7.833, 8.168], [1.335, 0.531, 14.295], [2.859, 7.511, 6.767], [9.686, 6.902, 11.206], [9.984, 9.557, 6.168], [10.136, 6.945, 16.453], [9.77, 0.587, 6.66], [9.206, 3.022, 21.293], [2.213, 8.273, 21.3], [7.457, 9.686, 21.778], [3.957, 0.627, 23.307], [1.5, 1.506, 18.609], [3.097, 4.391, 16.207], [2.306, 3.272, 19.147], [5.708, 1.774, 22.881], [5.108, 9.103, 16.76], [9.808, 2.589, 12.371], [3.962, 8.318, 23.258], [0.811, 1.338, 16.362], [6.353, 3.478, 17.382], [2.21, 5.551, 21.49], [7.459, 5.877, 23.302], [0.434, 3.962, 19.67], [7.458, 4.436, 21.777], [2.209, 3.023, 21.296], [7.842, 1.894, 19.29], [5.712, 3.02, 21.294], [3.958, 9.686, 21.782], [7.325, 4.506, 19.518], [9.208, 8.27, 21.296], [3.917, 7.645, 15.866], [0.46, 5.877, 23.305], [5.707, 0.299, 21.493], [7.459, 0.628, 23.303], [7.786, 9.98, 17.226], [4.455, 1.392, 16.452], [3.344, 5.118, 11.197], [9.208, 1.774, 22.878], [3.96, 3.068, 23.252], [6.664, 7.302, 18.531], [2.211, 7.022, 22.882], [2.209, 0.3, 21.492], [0.458, 0.628, 23.305], [3.96, 5.875, 23.303], [4.317, 3.16, 15.21], [8.782, 4.595, 17.109], [4.172, 3.897, 19.718], [0.459, 9.687, 21.781], [3.959, 4.436, 21.776], [9.056, 0.22, 18.488], [9.855, 6.219, 19.057], [5.896, 2.716, 19.187], [6.537, 5.833, 13.958], [9.69, 1.792, 14.984], [2.606, 6.161, 15.391], [5.386, 7.331, 14.526], [5.709, 7.023, 22.878], [2.209, 1.773, 22.88], [0.458, 8.319, 23.256], [6.591, 5.537, 17.554], [3.894, 9.636, 19.465], [2.692, 0.368, 16.758], [9.208, 0.298, 21.49], [2.004, 9.942, 18.526], [5.707, 8.271, 21.294], [5.754, 9.408, 18.617], [7.613, 9.576, 19.666], [5.709, 5.548, 21.488], [2.827, 8.798, 14.503], [7.456, 8.319, 23.253], [3.599, 2.827, 17.565], [7.459, 3.07, 23.254], [6.416, 1.305, 15.456], [0.456, 3.07, 23.252], [0.458, 4.438, 21.778], [9.209, 7.023, 22.881], [9.21, 5.55, 21.49], [10.73, 9.642, 19.576], [9.111, 3.551, 19.045], [1.424, 3.272, 15.815], [5.699, 2.574, 13.839], [7.172, 3.9, 14.53], [2.352, 8.139, 17.503], [6.864, 9.583, 15.198], [4.813, 5.834, 16.784], [8.535, 7.631, 19.431], [10.604, -0.322, 17.158], [7.981, 2.585, 16.039], [7.48, 2.119, 11.389], [1.04, 6.659, 18.06], [0.918, 7.368, 14.62], [4.088, 2.642, 12.058], [4.083, 0.619, 14.58], [10.157, 0.368, 12.892], [9.585, 2.107, 17.572], [7.577, 6.316, 15.819], [0.167, 3.496, 14.078], [5.457, 0.943, 18.282]]}, "run_times": ["melt and quench of 2 cells with the learned potential PET-MAD, 64 runs (163 atoms): 2,152 to 5,158 s each on 4 vCPUs (AMD EPYC, Intel Xeon).", "r²SCAN relaxation, 127 runs (163 atoms): 127 to 1,056 s each on 16 vCPUs (AMD EPYC, Intel Xeon).", "HSE06 single point, 4 runs (163 atoms): 449 to 488 s each on 16 vCPUs (AMD EPYC)."]}